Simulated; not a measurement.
{"material": "amorphous Ge₂₃As₉Se₆₈", "nominal_atomic_percent": {"As": 9.0, "Ge": 23.0, "Se": 68.0}, "how_its_cells_were_made": "A learned potential (a NEP) cooled 6 melts of about 100 atoms (starting temperature 1200 K) at 0.7 K/ps, under 0.3 GPa, and another, PET-MAD, annealed them. VASP, in r²SCAN+rVV10 without spin, then relaxed each glass's atoms and volume at 0 K. The melts were cooled under a load, which was chosen to bring six trial glasses near their measured densities. So fast a quench leaves more disorder than a real glass has, and the composition may really crystallise or unmix.", "cell": "Number 4 of 6. One cell's values scatter about the glass's.", "atoms_in_the_cell": {"As": 10, "Ge": 23, "Se": 69}, "structure": {"method": "A learned potential's quench, last relaxed in r²SCAN+rVV10 by our DFT code.", "cubic_cell_side_angstrom": 14.495, "positions_angstrom": {"As": [[1.27, 6.46, 13.73], [11.47, 4.26, 1.72], [4.38, 14.16, 0.64], [5.54, 9.4, 7.83], [12.13, 13.49, 9.9], [7.9, 9.54, 5.24], [11.89, 7.09, 10.14], [1.15, 12.44, 5.0], [6.93, 13.0, 2.55], [4.5, 9.05, 10.98]], "Ge": [[11.77, 13.8, 6.76], [1.07, 7.44, 9.99], [6.13, 4.18, 3.04], [10.65, 2.83, 12.71], [14.21, 9.23, 4.73], [10.67, 14.22, 3.95], [0.96, 1.66, 11.97], [11.42, 7.93, 2.67], [4.02, 14.01, 5.04], [9.07, 3.67, 8.93], [5.05, 7.14, 4.95], [2.02, 8.19, 6.36], [7.53, 10.58, 12.33], [8.01, 6.53, 1.86], [5.97, 0.59, 11.97], [2.09, 2.06, 6.85], [8.94, 2.82, 5.42], [2.79, 4.3, 3.93], [10.72, 10.46, 10.73], [8.95, 9.87, 1.33], [13.84, 9.61, 12.31], [4.17, 2.81, 9.9], [13.4, 1.0, 0.28]], "Se": [[11.17, 4.82, 13.86], [11.87, 9.14, 4.71], [9.79, 12.95, 5.75], [2.92, 5.09, 0.36], [7.75, 4.21, 1.32], [9.88, 12.45, 9.78], [0.5, 6.96, 4.98], [3.87, 5.28, 5.83], [4.73, 11.22, 9.78], [4.3, 1.48, 6.38], [12.24, 11.34, 12.37], [10.95, 3.56, 10.45], [8.3, 1.88, 7.56], [5.58, 2.62, 13.17], [11.53, 0.87, 8.49], [13.47, 2.88, 1.74], [8.53, 11.69, 14.1], [8.77, 1.78, 13.72], [1.02, 13.88, 11.08], [9.96, 5.39, 7.49], [7.22, 10.95, 7.14], [3.43, 2.92, 12.2], [2.3, 8.62, 14.15], [6.33, 8.12, 9.73], [13.02, 13.37, 1.32], [6.92, 7.5, 6.39], [5.45, 4.72, 9.3], [6.93, 11.98, 10.4], [5.52, 9.55, 13.04], [2.15, 3.42, 8.81], [8.32, 0.17, 12.04], [6.35, 13.92, 4.73], [13.8, 6.34, 8.87], [5.6, 6.56, 2.67], [12.8, 0.25, 4.82], [2.86, 7.32, 8.41], [4.22, 2.83, 2.69], [12.36, 1.15, 12.65], [9.29, 1.58, 3.43], [0.9, 10.68, 3.27], [10.74, 13.26, 1.76], [3.24, 12.11, 6.21], [6.54, 0.53, 1.21], [8.2, 7.8, 14.49], [9.44, 6.95, 3.67], [12.86, 7.46, 12.33], [2.19, 14.12, 3.52], [1.98, 13.73, 8.93], [0.92, 9.76, 10.54], [10.94, 4.03, 5.85], [11.9, 9.25, 9.07], [1.16, 0.63, 14.24], [12.94, 6.12, 2.22], [11.39, 9.34, 0.84], [0.99, 3.2, 5.03], [6.9, 4.02, 5.27], [0.62, 0.26, 7.31], [2.05, 6.0, 2.45], [0.49, 9.96, 6.88], [4.65, 13.35, 12.86], [7.47, 4.46, 10.47], [5.37, 0.79, 9.67], [13.01, 12.22, 8.01], [0.33, 9.84, 14.46], [3.8, 9.1, 4.95], [9.09, 8.96, 11.5], [6.4, 9.84, 3.49], [4.89, 12.05, 1.79], [2.23, 6.04, 11.54]]}}, "density": {"method": "The volume that VASP's r²SCAN+rVV10 gave after the learned potential's quench.", "known_error": "It was about 4% under the measured density in 32 chalcogenide glasses and films.", "g_per_cm3": 4.29}, "thermal_conductivity": {"method": "Calculated by the harmonic theory of Allen and Feldman, in r²SCAN+rVV10 without spin, by our plane-wave PAW DFT code. That relaxed the cell's atoms again at its volume, to 0.003 eV/Å, and found its force constants by perturbation theory, at 300 eV and Γ. They were interpolated to 4×4×4 wavevectors, with the long-ranged forces of the Born charges. A mode's diffusivity sums its couplings to the others by the heat flux, and we gave that sum's delta function a Gaussian's standard deviation of 0.38 meV, which is four spacings of the lower half of the modes. The modes have Bose–Einstein statistics, and the structure is frozen at every temperature. Anharmonicity, the long free paths of sound waves, any electrons' heat and a film's interfaces are left out.", "known_error": "It usually reads low, and it failed its check on changes. For about 35 chalcogenide glasses and films at room temperature, it gave a median of about 0.75 of the measured value, and 0.6 to 1.15 for eight in ten. Most bulk selenides read about 0.7, as did Ge₂Sb₂Te₅, the best-measured film, while one laboratory's films and two Te-rich glasses mostly read high. It followed the changes among bulk Ge–Ga–Se glasses, but among like tellurides it did worse than assuming none. Other temperatures are unchecked, and many such glasses soften or crystallise below 600 K.", "at_300_k_w_per_m_k": 0.145, "along_x_y_and_z_at_300_k_w_per_m_k": [0.147, 0.116, 0.172], "by_temperature_w_per_m_k": {"100 K": 0.128, "150 K": 0.137, "200 K": 0.141, "250 K": 0.144, "300 K": 0.145, "400 K": 0.146, "500 K": 0.147, "600 K": 0.147}}, "dielectric_response": {"method": "Perturbation theory in r²SCAN+rVV10 by our DFT code, on one shifted k-point, with the ions' part from the harmonic modes at Γ. One soft mode can dominate that part in a cell.", "known_error": "These weren't checked against measurements, and defect levels in a quenched cell's gap can inflate them. In 99 chalcogenide cells the electronic constant was a median 6% above that of a method in VASP, and the static one 9%. In this cell, the program warned that the k-points may be too few for this response.", "electronic_dielectric_constant": 7.25, "static_dielectric_constant": 10.6, "mean_born_charges_e": {"As": 1.87, "Ge": 2.43, "Se": -1.08}}, "run_times": ["r²SCAN+rVV10 relaxation, perturbation theory with a field and Allen–Feldman sums in our DFT code (102 atoms): 1,306 s on 16 vCPUs (AMD EPYC)."]}